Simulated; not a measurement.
{"material": "amorphous Hf₆₄Sr₂₂Sc₁₄ oxynitride with 18% N", "nominal_atomic_percent": {"Hf": 24.91, "N": 10.99, "O": 50.08, "Sc": 5.45, "Sr": 8.56}, "how_its_cells_were_made": "The learned potential PET-MAD-S 1.6 cooled 6 melts of about 98 atoms (starting temperature 4300 to 4500 K) at 96 to 99 K/ps, with its pressure corrected to DFT's, to 45% of their starting temperature, and then to 300 K in a few ps. VASP, in r²SCAN+rVV10 without spin, then relaxed each glass's atoms and volume at 0 K. Springs kept the hot anions from pairing. So fast a quench leaves more disorder than a real glass has, and the composition may really crystallise or unmix.", "cell": "Number 5 of 6. One cell's values scatter about the glass's.", "atoms_in_the_cell": {"Hf": 25, "N": 11, "O": 49, "Sc": 5, "Sr": 8}, "structure": {"method": "A learned potential's quench, last relaxed in r²SCAN+rVV10 by our DFT code.", "cubic_cell_side_angstrom": 11.06, "positions_angstrom": {"Hf": [[8.25, 10.49, 6.82], [10.74, 1.46, 7.61], [10.11, 4.13, 9.37], [6.88, 9.83, 9.59], [1.05, 3.41, 3.63], [3.02, 6.94, 5.74], [7.01, 3.66, 2.9], [2.53, 5.16, 0.52], [5.53, 4.51, 10.9], [0.76, 4.72, 6.46], [9.36, 1.83, 4.32], [8.48, 8.82, 4.38], [0.73, 9.61, 5.96], [0.0, 10.75, 2.58], [1.57, 8.15, 0.73], [3.92, 10.27, 0.65], [0.66, 6.83, 3.61], [5.07, 10.31, 6.67], [7.86, 2.43, 10.27], [10.05, 9.99, 10.21], [2.88, 1.5, 5.95], [0.96, 7.13, 8.87], [2.4, 3.51, 8.74], [8.98, 5.57, 4.37], [6.07, 7.34, 6.1]], "N": [[0.42, 3.28, 8.01], [4.74, 6.49, 4.66], [9.79, 9.36, 6.04], [10.05, 10.97, 0.83], [6.81, 9.54, 5.6], [1.98, 5.24, 4.58], [1.36, 0.42, 6.87], [1.21, 6.26, 1.68], [2.35, 6.86, 10.31], [1.82, 8.18, 4.75], [4.37, 4.9, 1.56]], "O": [[8.11, 4.27, 9.11], [2.72, 3.45, 6.77], [4.17, 10.31, 8.58], [5.43, 9.19, 10.93], [2.7, 2.43, 4.17], [1.12, 10.71, 4.34], [9.27, 10.78, 3.73], [9.1, 1.19, 6.24], [0.22, 0.28, 9.25], [10.62, 5.81, 8.18], [7.05, 0.61, 10.51], [7.87, 1.87, 3.0], [5.97, 2.91, 9.41], [9.26, 2.07, 8.87], [4.66, 10.7, 2.47], [1.4, 8.8, 7.82], [1.11, 4.15, 10.36], [3.78, 4.53, 9.86], [10.5, 4.76, 3.08], [8.27, 8.86, 10.62], [3.25, 8.57, 1.82], [2.76, 1.67, 9.14], [0.41, 8.76, 2.34], [7.75, 5.5, 2.7], [11.01, 8.23, 10.35], [4.3, 1.04, 0.03], [10.88, 1.84, 3.0], [8.23, 3.7, 4.75], [2.04, 0.11, 1.95], [4.28, 8.3, 6.68], [9.87, 5.68, 10.81], [10.62, 5.95, 5.47], [1.69, 3.5, 1.7], [2.21, 9.84, 10.63], [7.49, 8.67, 2.66], [8.81, 10.31, 8.67], [7.86, 6.95, 5.3], [6.59, 8.47, 8.13], [9.74, 7.36, 3.55], [3.75, 10.79, 5.21], [6.53, 0.15, 7.9], [5.38, 3.42, 3.92], [6.23, 6.28, 10.68], [9.72, 3.08, 0.14], [11.0, 3.04, 5.35], [4.62, 1.45, 6.96], [2.12, 6.04, 7.42], [6.05, 5.89, 7.42], [6.83, 3.29, 0.89]], "Sc": [[4.88, 1.2, 9.15], [10.76, 4.57, 1.09], [2.12, 10.61, 8.71], [2.88, 9.95, 3.48], [3.98, 4.84, 3.72]], "Sr": [[8.07, 6.66, 8.97], [4.0, 1.97, 2.23], [0.9, 1.58, 0.19], [5.53, 7.42, 1.96], [4.52, 7.39, 9.12], [9.04, 7.38, 1.25], [6.46, 3.54, 7.01], [7.43, 10.89, 1.82]]}}, "density": {"method": "The volume that VASP's r²SCAN+rVV10 gave after the learned potential's quench.", "known_error": "It was 4% from the measured density (root mean square) in 45 oxide glasses and dense films.", "g_per_cm3": 7.76}, "thermal_conductivity": {"method": "Calculated by the harmonic theory of Allen and Feldman, in r²SCAN+rVV10 without spin, by our plane-wave PAW DFT code. That relaxed the cell's atoms again at its volume, to 0.003 eV/Å, and found its force constants by perturbation theory, at 500 eV and Γ. They were interpolated to 4×4×4 wavevectors, with the long-ranged forces of the Born charges. A mode's diffusivity sums its couplings to the others by the heat flux, and we gave that sum's delta function a Gaussian's standard deviation of 1.1 meV, which is four spacings of the lower half of the modes. The modes have Bose–Einstein statistics, and the structure is frozen at every temperature. Anharmonicity, the long free paths of sound waves, any electrons' heat and a film's interfaces are left out.", "known_error": "It usually reads low, and it failed its check on films. For about 55 bulk oxide glasses at room temperature, it gave a median 0.8 of the measured value, and 0.65 to 1.1 for eight in ten. About a quarter of those were measured as diffusivities, which we multiplied by our own heat capacities. For 19 oxide and nitride films the median was 0.8 too, but that range was 0.5 to 1.6, and it predicted the changes between one laboratory's films no better than assuming none. In–Zn and In–Ga–Zn oxides read 0.45 to 0.75, and no oxide of Hf or Zr could be checked. Other temperatures are nearly unchecked, and the cold values can be much lower still, as Si₃N₄'s was at 100 K.", "at_300_k_w_per_m_k": 0.738, "along_x_y_and_z_at_300_k_w_per_m_k": [0.756, 0.692, 0.765], "by_temperature_w_per_m_k": {"100 K": 0.39, "150 K": 0.521, "200 K": 0.618, "250 K": 0.688, "300 K": 0.738, "400 K": 0.8, "500 K": 0.834, "600 K": 0.855}}, "dielectric_response": {"method": "Perturbation theory in r²SCAN+rVV10 by our DFT code, on a shifted 2×2×2 mesh, with the ions' part from the harmonic modes at Γ. One soft mode can dominate that part in a cell.", "known_error": "These weren't themselves checked against measurements. In 356 oxide cells both constants were a median 2% above those of a method in VASP, whose static constant erred by about 25% against measured oxides. That one was 1.6 to 1.8 times too high for five of nine films with much La or Zr, and only 0.4 to 0.6 of the four highest measured constants, those of Nb₂O₅, SrTa₂O₆, LaLuO₃ and a bismuth borate.", "electronic_dielectric_constant": 4.49, "static_dielectric_constant": 21.7, "mean_born_charges_e": {"Hf": 4.69, "N": -3.05, "O": -2.51, "Sc": 3.68, "Sr": 2.61}}, "run_times": ["r²SCAN+rVV10 relaxation, perturbation theory with a field and Allen–Feldman sums in our DFT code (98 atoms): 768 s on 16 vCPUs (AMD EPYC)."]}